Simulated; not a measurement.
{"formula": "Pr2O3", "space_group": "Ia-3", "property": "lattice thermal conductivity", "of": {"temperature_K": 600}, "method": {"name": "the phonons' Boltzmann equation with three-phonon, four-phonon and isotope scattering, and wave-like tunnelling between branches, on forces from r²SCAN", "program": "Our DFT code, phono3py 4.13 and FourPhonon 1.3, with our own scripts for the force constants", "known_error": "In our test of r²SCAN near 300 K on 44 crystals that are bonded in three dimensions, it lay typically 13% above single crystals' measured values and 50% above polycrystals', and one in ten was off by a factor of 2."}, "notes": ["The conductivity is a mean over directions, for the perfect lattice as it is at 0 K, whether or not that survives to this temperature.", "The force constants were fitted to the forces in 36 randomly displaced supercells, with Born charges found by perturbation theory in our DFT code with r²SCAN.", "The strongest bonds set the cubic forces' share, which says little of a loosely held atom.", "The carriers' medians are weighted by the heat that each mode carries, and that of the free path needn't be the product of the other two. These medians follow whichever modes still carry the heat, so more scattering can raise them.", "Branches are counted from the lowest at each wavevector.", "The phonons' mesh has 125 wavevectors, and a listed mode's share of the heat is that of all its equivalent wavevectors together. The modes nearest Γ also stand for the longer waves that the mesh misses, so their shares, and those of the lowest frequencies, depend on the mesh.", "Tunnelling between branches is in the conductivity, and is left out of the shares of the heat and of the medians.", "The 4f levels of Pr, which scatter phonons and hold heat in a real crystal, are left out.", "An element's sites are numbered in the order in which the structure lists them.", "Wavevectors q are in the reciprocal axes of the conventional cell.", "Our tests of these vibrations against measurement had no crystal with a partly filled 4f shell in the core.", "The remaining notes are on the crystal's structure and ground state.", "Pr is calculated as trivalent, with its 4f electrons held in the core, so their moment and levels are left out. Its PAW file is pslibrary's, regenerated with an added f projector that was set by agreement with VASP.", "Pr's filled 4f level can really lie above the anions' bands, and narrow the gap greatly.", "The gap in r²SCAN is usually too narrow, unless a real 4f level lies inside it."], "structure": {"cell": {"a": 11.264}, "sites": [["Pr", "8a", 0, 0, 0], ["Pr", "24d", 0.2804, 0, 0.25], ["O", "48e", 0.1007, 0.1406, 0.6284]], "relaxed_in": "r²SCAN", "starting_structure": "a calculated one from the Materials Project"}, "values": {"conductivity_W_per_m_K": 4.6, "isotopically_pure_conductivity_W_per_m_K": 4.7, "conductivity_in_100_nm_grains_W_per_m_K": 3.1, "frequency_below_which_heat_is_carried_in_100_nm_grains_cm-1": {"50%": 54, "90%": 131}, "percent_of_heat_by_the_lowest_three_branches_in_100_nm_grains": 62, "lattice_thermal_diffusivity_mm2_per_s": 2.1, "isochoric_heat_capacity_MJ_per_m3_K": 2.22, "heat_carriers": {"median_free_path_nm": 64, "median_speed_km_per_s": 2.7, "median_lifetime_ps": 18, "percent_of_heat_capacity_that_carries_half_the_heat": 0.54}, "frequency_below_which_heat_is_carried_cm-1": {"50%": 44, "90%": 106}, "percent_of_heat_by_frequency_cm-1": {"0 to 40": 35, "40 to 60": 35, "60 to 80": 15, "80 to 100": 3, "100 to 120": 4, "120 to 140": 3, "over 140": 5}, "percent_of_heat_by_branch": {"1": 31, "2": 24, "3": 22, "4": 1, "5": 2, "6": 4, "7 to 120": 17}, "modes_that_carry_the_most_heat": [{"branch": 3, "at": "q = (1/5, 1/5, 0)", "equivalent_wavevectors": 12, "frequency_cm-1": 47, "speed_km_per_s": 5.4, "lifetime_ps": 20, "percent_of_heat": 15.3}, {"branch": 1, "at": "q = (1/5, 1/5, 0)", "equivalent_wavevectors": 12, "frequency_cm-1": 21, "speed_km_per_s": 2.5, "lifetime_ps": 88, "percent_of_heat": 14.0}, {"branch": 2, "at": "q = (1/5, 1/5, 0)", "equivalent_wavevectors": 12, "frequency_cm-1": 26, "speed_km_per_s": 3.1, "lifetime_ps": 39, "percent_of_heat": 9.7}, {"branch": 1, "at": "q = (2/5, 1/5, 1/5)", "equivalent_wavevectors": 24, "frequency_cm-1": 39, "speed_km_per_s": 2.7, "lifetime_ps": 26, "percent_of_heat": 7.0}, {"branch": 2, "at": "q = (2/5, 1/5, 1/5)", "equivalent_wavevectors": 24, "frequency_cm-1": 40, "speed_km_per_s": 2.6, "lifetime_ps": 20, "percent_of_heat": 5.2}, {"branch": 3, "at": "q = (2/5, 0, 0)", "equivalent_wavevectors": 6, "frequency_cm-1": 64, "speed_km_per_s": 5.2, "lifetime_ps": 16, "percent_of_heat": 4.5}, {"branch": 6, "at": "q = (2/5, 1/5, 1/5)", "equivalent_wavevectors": 24, "frequency_cm-1": 79, "speed_km_per_s": 3.3, "lifetime_ps": 7.1, "percent_of_heat": 3.0}, {"branch": 1, "at": "q = (2/5, 0, 0)", "equivalent_wavevectors": 6, "frequency_cm-1": 35, "speed_km_per_s": 2.9, "lifetime_ps": 25, "percent_of_heat": 2.3}], "heat_capacity_weighted_anharmonic_linewidth_percent_of_frequency": 3.8, "cubic_forces_at_classical_thermal_displacements_percent_of_harmonic": 22, "four_phonon_percent_of_heat_carrying_phonons_scattering": 6, "tunnelling_percent_of_conductivity": 17}, "ground_state": {"method": "r²SCAN", "program": "our DFT code", "energy_above_hull_meV_per_atom": 0, "magnetic_order_without_4f_moments": "none"}, "notes_on_the_results": {"notes": ["The conductivity would be 5% higher without four-phonon scattering, and 1% higher in the relaxation-time approximation.", "Our own correction for the longest sound waves, which phono3py's mesh samples poorly, gives 17% of the conductivity.", "The grains' walls are taken to scatter every phonon. The conductivity in grains includes 0.80 W/(m K) of tunnelling, which was calculated again with the walls' scattering added to the modes' widths.", "Tunnelling isn't calculated again for the mean values without four-phonon scattering and with one isotope of each element, but is held at 0.80 W/(m K).", "By the fitted force constants, the lowest optical mode at Γ is 77 cm⁻¹, with 95% of its kinetic energy on Pr (71% on Pr1 and 24% on Pr2); and the lowest mode of the waves that double the cell, at N, is 50 cm⁻¹, moving the atoms mostly across the wavevector, with 88% of its kinetic energy on Pr (63% on Pr2 and 26% on Pr1) and 12% on O. A mode can be low because its atoms are heavy, so these shares needn't show which atom is held most loosely.", "A separate calculation of its harmonic spectrum, by frozen waves, found no imaginary mode at its own wavevectors."]}, "run_times": {"this_property": ["Drawing of randomly displaced supercells: 2 s on 4 vCPUs (AMD EPYC).", "Our DFT code, r²SCAN single point, 40 runs: from 19 s (120 atoms, 2 k-points) to 2.0 min (200 atoms, 4 k-points) on 16 vCPUs (AMD EPYC), summing to 32 min.", "Our DFT code, r²SCAN DFPT permittivity and Born charges with their ground state (40 atoms, 3×3×3 k-mesh): 2.4 min on 16 vCPUs (AMD EPYC).", "phono3py and FourPhonon, phonon Boltzmann transport with three-phonon scattering and randomly sampled four-phonon processes, after a fit of force constants to given forces (40 atoms, 125 three-phonon q-points): 3.6 min on 16 vCPUs (Intel Xeon).", "Together these used 10 vCPU-hours."]}}